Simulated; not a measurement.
{"formula": "HfFe3B2", "space_group": "P6/mmm", "property": "orbital make-up of the electronic states", "method": {"name": "r²SCAN, with Löwdin's projections of the states", "program": "our DFT code", "known_error": "In our tests on 61 crystals, our DFT code and VASP agreed within 0.05 eV on a centre and 1 point on a share nine times in ten, but another choice of orbitals often changes a share by 10 to 60% of itself, and typically moves a centre by 0.1 eV, or by 0.3 for an early metal's d and 0.7 for a metal's p."}, "notes": ["Our DFT code projects the states on free atoms' orbitals, made orthogonal by Löwdin's method, and our own script averages over energy, so counts and shares are approximate.", "A shell's centre is the mean energy of the middle 80% of its filled states, over all its element's atoms, and its marks are the means around their 10% and 90% points. Its count includes its share of the bonds, so a formally empty shell has one too.", "Energies are from the Fermi level, and states are counted down to −12 eV, or −17 for Hf 5d and B 2p. A shell may have gaps between its marks, so its centre is a mean and needn't be a level. Weight in a distant band can pull a mark far out, and the centre too.", "Densities of states are of both spins, and are converged to about 5%, except beside narrow peaks and in dips. Those at the Fermi level are averaged over about 0.1 eV, so beside a steep edge they take in its tail.", "The rest of the states lies in shells that aren't named, such as most elements' outer s, or in no orbital, as between the atoms. Most metals' empty p shells aren't projected on, so their neighbours' counts and shares take in part of that weight.", "These states are calculated without spin–orbit coupling, which would split Hf 5d.", "The remaining notes are on the crystal's structure and ground state.", "r²SCAN puts the magnetic metals Cr, Fe and Co too low in energy beside many of their compounds, so one that has been made can seem unstable, most of all where that element is among its competing phases.", "r²SCAN can give a metal moments that are too large, or that the real one lacks, and can choose the wrong order."], "caution": "The crystal's structure or ground state is in some doubt; see the notes after the results.", "values": {"filled_shells": {"Hf 5d": {"electrons_per_atom": 3.0, "centre_eV": -3.18, "lower_mark_eV": -7.4, "upper_mark_eV": -1.1}, "Fe 3d": {"electrons_per_atom": 6.8, "centre_eV": -2.87, "lower_mark_eV": -5.3, "upper_mark_eV": -1.0}, "B 2p": {"electrons_per_atom": 2.7, "centre_eV": -4.27, "lower_mark_eV": -7.2, "upper_mark_eV": -1.5}}, "states_at_the_fermi_level_per_eV_per_atom": 0.46, "mean_states_per_eV_per_atom_in_ranges_from_the_fermi_level": {"−1.5 to 0 eV": 0.56, "−0.3 to 0 eV": 0.44, "0 to 0.3 eV": 0.56, "0 to 1.5 eV": 0.8}, "shares_at_the_fermi_level_percent": {"Fe 3d": 78, "B 2p": 9, "Hf 5d": 8, "the rest": 5}, "states_at_the_fermi_level_per_eV_per_atom_of_its_element": {"Hf 5d": 0.23, "Fe 3d": 0.71, "B 2p": 0.12}}, "structure": {"cell": {"a": 4.747, "c": 3.239}, "sites": [["Hf", "1a", 0, 0, 0], ["Fe", "3g", 0.5, 0, 0.5], ["B", "2c", "1/3", "2/3", 0]], "relaxed_in": "r²SCAN", "starting_structure": "a calculated one, made by putting other elements into a structure from the Materials Project or the Crystallography Open Database and relaxing it with the learned potential PET-OMat"}, "ground_state": {"method": "r²SCAN", "program": "our DFT code", "energy_above_hull_meV_per_atom": 218, "magnetic_order": "ferromagnetic", "kind_of_order_is_decided_in_this_method": false}, "notes_on_the_results": {"notes": ["Within 1.5 eV of the Fermi level the density of states, per eV and atom and averaged over about 0.1 eV, is highest (1.13) at +0.90 eV. Within 1.5 eV of the Fermi level it is lowest (0.35) at −0.70 eV.", "The remaining notes are on the crystal's structure and ground state.", "The magnetic order is undecided, since the lowest states are too close to rank with confidence."]}, "run_times": {"this_property": ["Our DFT code, r²SCAN single point with density of states (6 atoms, 891 k-points, 5,120-point k-mesh for the density of states, spin-polarised): 16 s on 16 vCPUs (AMD EPYC)."]}}